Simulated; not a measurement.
{"formula": "SnVO2", "space_group": "C2/m", "property": "vacancy", "of": {"defect": "O vacancy", "charge": 0}, "method": {"name": "r²SCAN+U (U = 1 eV on V) supercell, relaxed in a fixed cell", "program": "dft"}, "notes": ["It is in an antiferromagnetic supercell of 80 atoms that repeats every 10.9 Å.", "The crystal is a metal, so the vacancy's electrons weren't started on chosen atoms, where a U might hold them.", "With a U, the energy of elemental O has a shift that is fitted to measured formation enthalpies.", "In the compound the chemical potential of O is at most its element's, and wherever it is lower, the vacancy costs less by as much.", "The values leave out spin–orbit coupling.", "The remaining notes are on the crystal's structure and ground state.", "r²SCAN+U can choose the wrong magnetic order, or give one to a crystal that really has none.", "With a U, an order of the d orbitals can distort a crystal far more than it really does."], "caution": "The crystal's structure or ground state is in some doubt; see the notes after the results.", "values": {"formation_energy_with_its_atom_put_in_its_element_eV": 4.48, "the_same_with_no_atom_moved_eV": 5.37, "element_as": "O₂'s fitted energy", "change_of_net_moment_muB": 0.1}, "structure": {"cell": {"a": 5.449, "b": 3.032, "c": 6.816, "beta": 104.53}, "sites": [["Sn", "2a", 0, 0, 0], ["V", "2d", 0, 0.5, 0.5], ["O", "4i", 0.1125, 0, 0.347]], "relaxed_in": "r²SCAN+U (U = 1 eV on V)", "starting_structure": "a calculated one from the Alexandria database"}, "ground_state": {"method": "r²SCAN+U", "program": "dft", "energy_above_hull_meV_per_atom": 111, "magnetic_order": "antiferromagnetic", "kind_of_order_is_decided_in_this_method": false}, "notes_on_the_results": {"notes": ["Relaxing moves the nearest atoms: 3 V by 0.01 Å outwards; 1 Sn by 0.74 Å inwards. The distances that shorten by 0.4 Å or more, to under 3.6 Å, are 3 Sn–V from 3.75 to 3.10 Å.", "A learned potential (PET-OMat) gave DFT its first guess, and found no other low minimum by pushing the atoms around this vacancy. From the undistorted crystal, DFT reached the same energy.", "The remaining notes are on the crystal's structure and ground state.", "The crystal's relaxation began in space group R-3m with 4 atoms in the primitive cell, and didn't keep that symmetry.", "The magnetic order is undecided, since the lowest states are too close to rank with confidence.", "The crystal comes out as a metal with its U, which suits insulators: a U favours moments, and an order of charges or orbitals that would open a gap can be missed."]}, "run_times": {"this_property": ["The learned potential PET-OMat, relaxations of a supercell with a vacancy (79 atoms, 1 defect position): 36 s on 16 vCPUs (Intel Xeon).", "r²SCAN+U relaxation in a fixed cell, 3 runs (18 k-points, spin-polarised): from 6.7 min (79 atoms, 6 steps) to 12 min (79 atoms, 12 steps) on 16 vCPUs (AMD EPYC), summing to 29 min.", "r²SCAN+U single point, 2 runs (spin-polarised): 80 s (8 atoms, 1,440 k-points) and 4.3 min (79 atoms, 18 k-points) on 16 vCPUs (AMD EPYC).", "r²SCAN+U single point (8 atoms, 180 k-points, spin-polarised): 34 s on 4 vCPUs (AMD EPYC).", "r²SCAN+U single point, 2 runs (144 k-points, spin-polarised): 12 min (79 atoms) and 25 min (80 atoms) on 32 vCPUs (AMD EPYC).", "Together these used 29 vCPU-hours.", "Its runs, timed or not, include those on the perfect crystal, but not any shared ones behind its element's energy."]}}